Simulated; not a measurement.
{"formula": "NaBaBiZrO6", "space_group": "F-43m", "property": "relaxed structure and formation energy", "method": {"name": "r²SCAN", "program": "dft", "known_error": "On oxides and halides in our tests, it missed measured formation enthalpies by 0.07 eV per atom and volumes by 1% on average. Its competing phases and elements may have used any of our builds. Put on one zero, their energies agreed within 0.13 meV per atom in nine of ten, but about one magnetic run in fifty ended in another state."}, "notes": ["A learned potential took the relaxation's first steps, and DFT finished it. No distortion of lower symmetry was looked for, except any that an order of spins or orbitals brings, so the crystal may be unstable against one.", "The values with spin–orbit coupling rest on a further run, with no atom moved. All the others leave it out. In our tests on four compounds of Pb, formation energies lay 0.12 eV per atom below measured enthalpies on average without the coupling, and 0.03 below with it.", "The hull is built from a list of measured and predicted phases of these elements, in the same method. Most of those were relaxed by a learned potential and then loosely by DFT, which in a few left the potential's cell as it was.", "In our tests the cohesive energies of 22 transition metals missed by 0.4 eV per atom on average, and a compound carries its elements' errors in proportion.", "Without spin–orbit coupling, which lowers free atoms of Tl, Pb, Bi and Po, the cohesive energy is too high.", "The relaxed crystal is itself among the listed phases, one from the Materials Project.", "The gap in r²SCAN is typically 20 to 30% too narrow, by our tests."], "values": {"formation_energy_eV_per_atom": -2.4, "energy_above_hull_meV_per_atom": 36, "cohesive_energy_eV_per_atom": 5.21, "band_gap_eV": 1.98, "gap_is_direct": false, "least_direct_gap_eV": 2.0, "density_g_per_cm3": 6.41, "volume_Å3_per_atom": 14.42, "magnetic_order": "none", "formation_energy_with_spin_orbit_eV_per_atom": -2.352, "band_gap_with_spin_orbit_eV": 2.02, "least_direct_gap_with_spin_orbit_eV": 2.05, "dimensions_of_bonding": 3, "is_polar": false, "nearest_neighbours_Å": {"Bi–O": 2.08, "Zr–O": 2.08, "Ba–O": 2.94, "Na–O": 2.94}, "neighbours": {"Na": "12 O at 2.94 Å [NaO₁₂ cuboctahedron]", "Ba": "12 O at 2.94 Å [BaO₁₂ cuboctahedron]", "Bi": "6 O at 2.08 Å [BiO₆ octahedron]", "Zr": "6 O at 2.08 Å [ZrO₆ octahedron]", "O": "1 Zr at 2.08 Å, 1 Bi at 2.08 Å (Zr–O–Bi 180°), 2 Ba at 2.94 Å and 2 Na at 2.94 Å"}, "shortest_distances_of_other_pairs_Å": {"Na–Bi": 3.6, "Na–Zr": 3.6, "Ba–Bi": 3.6, "Ba–Zr": 3.6}, "lowest_mixture_of_other_formulas": [{"formula": "BaZrO3", "space_group": "Pm-3m", "share_of_atoms": 0.5, "formation_energy_eV_per_atom": -3.596, "structure_is_from": "the Materials Project"}, {"formula": "NaBiO3", "space_group": "R-3", "share_of_atoms": 0.5, "formation_energy_eV_per_atom": -1.276, "structure_is_from": "the Materials Project"}], "energy_above_that_mixture_meV_per_atom": 36}, "structure": {"cell": {"a": 8.324}, "sites": [["Na", "4a", 0, 0, 0], ["Ba", "4b", 0.5, 0.5, 0.5], ["Bi", "4c", 0.25, 0.25, 0.25], ["Zr", "4d", 0.75, 0.75, 0.75], ["O", "24g", 0.5003, 0.25, 0.25]], "relaxed_in": "r²SCAN", "before_relaxation": {"source": "a calculated one from the Materials Project", "space_group": "F-43m", "cell": {"a": 8.45}, "sites": [["Na", "4a", 0, 0, 0], ["Ba", "4b", 0.5, 0.5, 0.5], ["Bi", "4c", 0.25, 0.25, 0.25], ["Zr", "4d", 0.75, 0.75, 0.75], ["O", "24g", 0.5012, 0.25, 0.25]]}}, "notes_on_the_results": {"notes": ["Through its 12 O, Na shares faces with 6 Ba, 4 Bi and 4 Zr, and corners with 12 Na. Through its 12 O, Ba shares faces with 6 Na, 4 Bi and 4 Zr, and corners with 12 Ba. Through its 6 O, Bi shares faces with 4 Na and 4 Ba, and corners with 6 Zr. Through its 6 O, Zr shares faces with 4 Na and 4 Ba, and corners with 6 Bi.", "The formation energy is relative to bcc Na, bcc Ba, rhombohedral Bi, ω-Zr (lower in r²SCAN than its usual form) and O₂ molecules.", "Another structure of this formula, one from the Materials Project in space group Pnnn, lies 6 meV per atom below the crystal. That structure has a formation energy of −2.406 eV per atom and 14.2 Å³ per atom, and is listed with 40 atoms in its primitive cell. On its own mesh of k-points, that structure's gap is 1.9 eV in r²SCAN.", "No moments survive from a start with parallel spins.", "The band gap is indirect, from Γ to X. The least direct gap lies at X."]}, "run_times": {"relaxation_and_ground_state": ["The learned potential PET-MAD, first guess at the structure, which DFT may not use (10 atoms): 16 s on 4 vCPUs (AMD EPYC).", "r²SCAN single point, 3 runs (10 atoms): from 9 s (4×4×4 k-mesh) to 13 s (4×4×4 k-mesh, spin-polarised) on 4 vCPUs (Intel Xeon), summing to 34 s.", "r²SCAN relaxation (10 atoms, 4×4×4 k-mesh, 5 steps): 10 s on 4 vCPUs (Intel Xeon).", "r²SCAN single point with band energies, 2 runs (10 atoms, 4×4×4 k-mesh): 9 s (bands at 12 k-points) and 13 s (bands at 33 k-points) on 4 vCPUs (Intel Xeon).", "r²SCAN+SOC single point with band energies (10 atoms, 4×4×4 k-mesh, bands at 8 k-points): 22 s on 4 vCPUs (Intel Xeon).", "Together these used 6.9 vCPU-minutes."]}}